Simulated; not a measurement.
{"formula": "C14H11O4Rb", "space_group": "C2/c", "property": "refractive index and optical absorption", "method": {"name": "r²SCAN+rVV10 by independent particles, moved to HSE06's gap, without excitons, local fields, phonons or spin–orbit coupling", "program": "dft", "known_error": "In our tests on 54 crystals with direct gaps over 1.2 eV, it missed the refractive index measured below the gap by 3% on average, while Abbe numbers were about a quarter too high, and absorption near the edge was often only half the measured."}, "notes": ["Local fields would lower the index and the absorption most for light polarised perpendicular to its layers. In our tests on four layered semiconductors, that index less the one within the layers was 0.2 to 0.6 too high, so a large birefringence may be half the real one, and a small one many times too small or of the wrong sign.", "Coordinates of k are in the reciprocal axes of the conventional cell.", "The remaining notes are on the crystal's structure and ground state.", "The gap in r²SCAN+rVV10 is typically 20 to 30% too narrow, by our tests."], "values": {"refractive_index_at_long_wavelengths": 1.74, "electronic_permittivity": 3.03, "refractive_index_at_589_nm": 1.78, "refractive_index_at_589_nm_by_polarisation": {"along b": 1.65, "at 20° from c": 1.76, "at 11° from a": 1.93}, "birefringence_at_long_wavelengths": 0.245, "birefringence_at_589_nm": 0.279, "abbe_number": 23, "onset_of_direct_absorption_at_1_per_μm_eV": 4.73, "onset_above_band_gap_eV": 0.12, "onset_of_direct_absorption_at_10_per_μm_eV": 4.93, "direct_absorption_at_589_nm_per_μm": 0, "efficiency_of_an_ideal_solar_cell_0.5_μm_thick_by_direct_absorption_percent": 0.0}, "structure": {"cell": {"a": 28.871, "b": 6.817, "c": 6.381, "beta": 99.91}, "sites": [["Rb", "4e", 0, 0.2192, 0.25], ["H", "4e", 0, 0.6537, 0.25], ["H", "8f", 0.1, 0.415, 0.4794], ["H", "8f", 0.1424, 0.0676, 0.0374], ["H", "8f", 0.182, 0.4255, 0.4159], ["H", "8f", 0.2254, 0.0814, 0.979], ["H", "8f", 0.2453, 0.2619, 0.6716], ["C", "8f", 0.0671, 0.2329, 0.8042], ["C", "8f", 0.1164, 0.2408, 0.7628], ["C", "8f", 0.1276, 0.3419, 0.588], ["C", "8f", 0.1517, 0.1456, 0.9027], ["C", "8f", 0.1738, 0.3479, 0.5531], ["C", "8f", 0.1979, 0.1536, 0.8691], ["C", "8f", 0.209, 0.2552, 0.6952], ["O", "8f", 0.0382, 0.3579, 0.6974], ["O", "8f", 0.0557, 0.1154, 0.934]], "relaxed_in": "r²SCAN+rVV10", "starting_structure": "a measured one from the Crystallography Open Database"}, "ground_state": {"method": "r²SCAN+rVV10", "program": "dft", "energy_above_hull_meV_per_atom": 145, "magnetic_order": "none"}, "notes_on_the_results": {"notes": ["Every transition is moved up by 0.75 eV, which makes the least direct gap 4.61 eV, as in HSE06. That is also its band gap.", "The transition across r²SCAN+rVV10's least direct gap, at the zone-boundary point k = (1, 0, 0), is weak: its Kane energy 2|p|²/m is 0.11 eV, as a mean over polarisations. That is summed over the 2 transitions within about 0.03 eV of the lowest. The first transition at that point whose mean Kane energy is 1 eV or more lies 0.50 eV higher.", "Some polarisation reaches 1 per μm at 4.65 eV, and at 4.88 eV all of them do, a spread of 0.23 eV. The first polarisation lies along b and the last at 28° from c, 90° apart.", "Up to 12 eV, the mean ε₂, smoothed, has peaks of 4.6 at 5.4 eV, 5.8 at 6.2 eV, 1.2 at 7.9 eV and 1.5 at 8.7 eV.", "The onsets share the error of HSE06's gap. In our tests on crystals other than halides to which it gave 4 to 6 eV, HSE06 missed 14 measured band gaps by 0.4 eV on average, nearly always too narrow, and 28 edges of absorption by as much, either way.", "The remaining notes are on the crystal's structure and ground state.", "Its volume ends 6% smaller than in the measured structure from which it began. The calculation leaves out thermal and zero-point expansion."]}, "run_times": {"this_property": ["HSE06 single point with band energies (60 atoms, 9 k-points, bands at 5 k-points): 28 s on 16 vCPUs (AMD EPYC).", "r²SCAN+rVV10 single point with independent-particle optics, 2 runs (60 atoms, 35 k-points): 32 s (1 k-point for the optics, 92 empty bands) and 5.4 min (148 empty bands) on 16 vCPUs (AMD EPYC).", "Together these used 1.7 vCPU-hours."]}}